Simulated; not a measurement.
{"formula": "AlCl3", "space_group": "R-3", "property": "relaxed structure and formation energy", "method": {"name": "r²SCAN+rVV10", "program": "dft", "known_error": "On layered crystals in our tests, it missed measured formation enthalpies by 0.08 eV per atom and volumes by 1.9% on average. Its competing phases and elements may have used any of our builds. Put on one zero, their energies agreed within 0.13 meV per atom in nine of ten, but about one magnetic run in fifty ended in another state."}, "notes": ["The hull is built from a list of measured and predicted phases of these elements, in the same method. Most of those were relaxed by a learned potential and then loosely by DFT, which in a few left the potential's cell as it was.", "The formation energy is relative to fcc Al and Cl₂ molecules.", "The gap of a halide in r²SCAN+rVV10 is typically 25 to 35% too narrow, by our tests."], "structure": {"cell": {"a": 5.92, "c": 17.407}, "sites": [["Al", "6c", 0, 0, 0.1666], ["Cl", "18f", 0.0004, 0.3569, 0.4239]], "relaxed_in": "r²SCAN+rVV10", "before_relaxation": {"source": "a calculated one from the Alexandria database", "space_group": "R-3", "cell": {"a": 6.019, "c": 19.843}, "sites": [["Al", "6c", 0, 0, 0.1667], ["Cl", "18f", 0, 0.3632, 0.4325]]}}, "values": {"formation_energy_eV_per_atom": -1.856, "energy_above_hull_meV_per_atom": 0, "cohesive_energy_eV_per_atom": 3.78, "band_gap_eV": 6.02, "gap_is_direct": false, "least_direct_gap_eV": 6.14, "density_g_per_cm3": 2.51, "volume_Å3_per_atom": 22.01, "magnetic_order": "none", "dimensions_of_bonding": 2, "is_polar": false, "nearest_neighbours_Å": {"Al–Cl": 2.32}, "neighbours": {"Al": "6 Cl at 2.32 Å [AlCl₆ octahedron, angles 85 to 94°]", "Cl": "2 Al at 2.32 Å (95° apart)"}, "shortest_distances_of_other_pairs_Å": {"Al–Al": 3.42}, "lowest_mixture_of_other_formulas": [{"formula": "Al3Cl7", "space_group": "Pna2_1", "share_of_atoms": 0.833, "formation_energy_eV_per_atom": -1.548, "structure_is_by_analogy": true}, {"formula": "Cl2", "space_group": "Cmce", "share_of_atoms": 0.167, "formation_energy_eV_per_atom": -0.207, "structure_is_from": "the Materials Project"}], "energy_above_that_mixture_meV_per_atom": -531}, "measured": ["Measured on AlCl3 (C2/m): cohesive energy 333.6 kcal/mol.", "Measured on AlCl3 (C2/m): cohesive energy 333.6 kcal/mol, or 3.617 eV per atom.", "Measured on AlCl3 (C2/m): cohesive energy 1395.6 kJ/mol (298.15 K, enthalpy of atomisation at 298 K).", "Measured on AlCl3 (C2/m): density 2.44 g/cm³ (given as relative density).", "Measured on AlCl3 (C2/m): density 2.4 g/cm³ (293 K, printed as specific gravity).", "Measured on AlCl3 (hexagonal): density 2.44 g/cm³ (298 K).", "Measured on AlCl3 (C2/m): formation enthalpy -704.2 kJ/mol (298.15 K).", "Measured on AlCl3 (C2/m): formation enthalpy -704.3 kJ/mol (298.15 K, evaluated thermochemical table).", "Measured on AlCl3 (C2/m): formation enthalpy -704.3 kJ/mol, or -1.825 eV/atom (298.15 K, evaluated thermochemical table).", "Measured on AlCl3 (C2/m): volume 22.09 Å³/atom (diffraction)."], "notes_on_the_results": {"notes": ["DFT reaches this structure both by itself and after a learned potential has taken the relaxation's first steps. No distortion of lower symmetry was looked for, except any that an order of spins or orbitals brings, so the crystal may be unstable against one.", "Through its 6 Cl, Al shares edges with 3 Al.", "The strongest bonds, judged by their lengths, form layers, and the shortest contact between those is Cl–Cl at 3.69 Å.", "Another structure of this formula, a measured one (COD 1535669) in space group C2/m, is level with the crystal, and has nearly the same volume.", "No moments survive from a start with parallel spins.", "The band gap is indirect, from a point near k = (0.04, 0.14, 0) to the zone-boundary point k = (0, 0, 1.5). The least direct gap lies at the zone-boundary point k = (0, 0, 1.5). Here k is in the reciprocal axes of the conventional cell."]}, "run_times": {"relaxation_and_ground_state": ["The learned potential PET-MAD, first guess at the structure, which DFT may not use (8 atoms): 13 s on 4 vCPUs (Intel Xeon).", "r²SCAN+rVV10 single point, 2 runs (8 atoms, 4×4×4 k-mesh, spin-polarised): 6 s each on 4 vCPUs (Intel Xeon).", "r²SCAN+rVV10 relaxation, 3 runs (8 atoms): from 7 s (32 k-points, 6 steps) to 9 s (50 k-points, 5 steps) on 4 vCPUs (Intel Xeon), summing to 25 s.", "r²SCAN+rVV10 relaxation (8 atoms, 245 k-points, 2 steps): 4 s on 16 vCPUs (Intel Xeon).", "r²SCAN+rVV10 single point with band energies, 3 runs (8 atoms, 4×4×4 k-mesh): from 5 s (bands at 28 k-points) to 12 s (bands at 82 k-points) on 4 vCPUs (Intel Xeon), summing to 23 s.", "Together these used 5.9 vCPU-minutes."]}}